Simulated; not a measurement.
{"formula": "CeCd(PO4)2", "space_group": "I-4m2", "property": "spin–orbit splittings at the band edges", "method": {"name": "r²SCAN with spin–orbit coupling", "program": "dft", "known_error": "In our tests on 11 semiconductors with no atom heavier than tellurium, r²SCAN's split-off energies were typically 5% under the measured ones (in Carrier and Wei, arXiv:cond-mat/0403409), while its gaps are usually too narrow, and its spin splittings have had only one test against measurement (Sakano et al., arXiv:1205.3005)."}, "notes": ["The bands, and so the gap, were made self-consistent with spin–orbit coupling, with no atom moved.", "Coordinates of k are in the reciprocal axes of the conventional cell.", "The remaining notes are on the crystal's structure and ground state.", "The gap of an oxide of Zn, Cd, In or tetravalent Sn in r²SCAN is often half the real one."], "values": {"r²SCAN_gap_without_the_coupling_eV": 1.76, "r²SCAN_gap_with_the_coupling_eV": 1.61, "valence_top_at": "Γ", "conduction_bottom_at": "zone-boundary point k = (0.5, 0.5, 0.5)", "valence_spin_splitting_meV": 0, "valence_spin_splitting_coefficient_α_eV_Å": "under 0.05", "conduction_spin_splitting_meV": 33}, "structure": {"cell": {"a": 6.945, "c": 6.097}, "sites": [["Ce", "2a", 0, 0, 0], ["Cd", "2c", 0, 0.5, 0.25], ["P", "2b", 0, 0, 0.5], ["P", "2d", 0, 0.5, 0.75], ["O", "8i", 0.1723, 0, 0.6595], ["O", "8i", 0.3239, 0, 0.0958]], "relaxed_in": "r²SCAN", "starting_structure": "a calculated one, made by putting other elements into a structure from the Materials Project or the Crystallography Open Database and relaxing it with the learned potential PET-OMat"}, "ground_state": {"method": "r²SCAN", "program": "dft", "energy_above_hull_meV_per_atom": 0, "magnetic_order": "none"}, "notes_on_the_results": {"notes": ["Without the coupling, the valence edge at Γ has three levels within 273 meV. With it, the second pair of levels there lies 260 meV lower than the first, and the third 284 meV lower. The closest fit to one threefold level has a split-off energy of 33 meV. That doesn't count as a value, since unrelated levels can fit so small an energy by chance.", "Without the coupling, the conduction edge isn't a threefold level that lies clear of the other bands, so it gets no split-off energy.", "Spins at the valence edge: the band's two branches lie within 1 meV of each other. Near Γ they have no splitting that is linear in k, or one with a coefficient under 0.05 eV Å.", "Spins at the conduction edge: the band's two branches lie 33 meV apart, with their spins along [0 0 1]. The edge is a valley away from the k-points at which time reversal makes them meet, so it has no linear coefficient. Of such points the band comes nearest to the edge at the zone-boundary point k = (0.5, 0, 0.5), 17 meV higher, near which its branches part by 2αk, with α of 0.07 eV Å along [0 1 0], under 0.05 roughly along [1 0 −1], and next to nothing at right angles to both."]}, "run_times": {"this_property": ["r²SCAN+SOC single point with band energies (12 atoms, 4×4×4 k-mesh, with a search for the band edges over many further k-points): 11 s on 16 vCPUs (AMD EPYC)."]}}